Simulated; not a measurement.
{"formula": "Si2ON2", "space_group": "Cmc2_1", "property": "point defect", "of": {"defect": "Y on Si's site"}, "method": {"name": "r²SCAN supercell at one k-point, searched from several starting structures in PBEsol, corrected for its size, and set against HSE06's band edges", "program": "VASP 6.6.1, with our DFT code for the band edges and the permittivity, and pydefect 0.10.1 for the correction", "known_error": "This sort of defect wasn't checked systematically, but donors' levels deeper than 0.1 eV were 0.4 eV from measured ones on average, and anion vacancies' 0.6 eV; formation energies were 0.5 eV off for Schottky and Frenkel pairs, nearly all in halides, and a like calculation of neutral oxygen vacancies was 0.8 eV off."}, "notes": ["Charges from +3 to −1 were calculated, in a supercell of 80 atoms whose images lie 10.5 Å apart. There, at one mean-value k-point, away from Γ, VASP relaxed 42 defect structures with PBEsol, and then, with r²SCAN, the best at each charge that the defect held. A relaxation stops, often at its first step in the second functional, once it is predicted to gain under 4 meV more in the first or 8 meV in the second, and that gain is counted. One that runs out of steps may have up to 50 meV left. The size correction (after Kumagai and Oba) uses a static permittivity of 5.3 to 6.4 by axis.", "The remaining notes are on the crystal's structure and ground state.", "The gap in r²SCAN is typically 20 to 30% too narrow, by our tests."], "caution": "Some of these results are doubtful; see the notes after them.", "structure": {"cell": {"a": 8.885, "b": 5.501, "c": 4.856}, "sites": [["Si", "8b", 0.1768, 0.1506, 0], ["O", "4a", 0, 0.2108, 0.0513], ["N", "8b", 0.2183, 0.1241, 0.6552]], "relaxed_in": "r²SCAN", "starting_structure": "a measured one from the Crystallography Open Database"}, "values": {"stable_charges": null, "transition_levels": null, "formation_energy_with_fermi_level_at_valence_band_top_eV": null, "formation_energy_with_fermi_level_in_mid_gap_eV": null}, "ground_state": {"method": "r²SCAN", "program": "our DFT code", "energy_above_hull_meV_per_atom": 0, "magnetic_order": "none"}, "notes_on_the_results": {"notes": ["The band edges are HSE06's, by our DFT code, 6.6 eV apart. Aligned by the mean electrostatic potential, HSE06's valence-band top lies 0.71 eV below r²SCAN's, and its conduction-band bottom 0.27 eV above r²SCAN's, whose gap is 5.63 eV with the supercell's settings. Unless it is said below, a deep level stays put while those edges move, so its depth changes by that edge's shift.", "The defect's levels aren't settled, since at a charge of +1 a run didn't finish or didn't settle.", "The study goes on without counting those runs of the defect, so none of the numbers below is settled. As the Fermi level rises through the gap, the defect's charge goes from +3 to 0, then −1. (+3/0) isn't settled: it comes out 0.38 eV above the valence-band top and 6.23 eV below the conduction-band bottom, but would move towards the trapped hole's level by as much as that one is too deep, divided by its change of charge. The crossing (+3/−1) doesn't depend on that, and lies 0.73 eV above the valence-band top. (0/−1) lies 1.78 eV above the valence-band top and 4.83 eV below the conduction-band bottom: its hole traps itself on a single N (one with 2 Si and 1 Y neighbours). That comes from the closed shell's own orbital, counted from the band edge, which avoids the self-interaction that spreads such a carrier. This level moves with that edge, so HSE06's shift is no part of its depth. A missing state could only deepen the acceptor level.", "At a charge of −1, it has 1 O at 2.05 Å and 3 N at 2.13 to 2.20 Å, where Si had 1 O at 1.62 Å and 3 N at 1.72 Å, and lies 0.4 Å off the site, and one O atom has moved 0.9 Å away from the defect's site. At a charge of +3, it has 2 O at 2.09 to 2.43 Å and 2 N at 2.21 to 2.47 Å, where Si had 1 O at 1.62 Å and 3 N at 1.72 Å (of which 2 N are now 3.87 to 4.14 Å away), and lies 2.5 Å off the site, and one N atom has moved 1.3 Å off its site, and two N have formed a bond of 1.25 Å. At a charge of 0 the defect has the trapped hole. 76% of its orbital is on one N. The N's 2 bonds to Si, of 1.66 Å, lengthen by 0.08 Å, and its bond to Y, of 2.20 Å, lengthens by 0.32 Å.", "Formation energy, not settled: 3.97 eV with the Fermi level in mid-gap (4.37 eV at the valence-band top and 0.67 eV at the conduction-band bottom), under the conditions of growth that favour the defect most, with chemical potentials, counted from the elements at 0 K, of −4.18 eV for Y and −1.62 eV for Si, in equilibrium with N₂ gas at 1000 K and 1 bar, solid Si₃N₄ from the Materials Project and solid Y₂SiO₅ from the Materials Project.", "At a charge of 0 the defect can capture an electron from the conduction-band bottom, which frees 4.83 eV. Its luminescence isn't settled, since its levels aren't, so these numbers are only for information. The atoms then move, by 6.1 amu^½ Å in mass-weighted distance, and give 1.26 eV to phonons, so the emission peaks at 3.57 eV. Of that relaxation, 0.31 eV is the correction for the cell's size, mostly for the ions' polarisation beyond it. The motion and its forces are only those within the cell. By the forces that set off that motion, the phonons' mean energy is 77 meV, and so the Huang–Rhys factor is 16. That makes the band 0.73 eV wide at half its height in the cold, and 0.77 eV at 300 K. The two states' parabolas cross 2.5 eV up, which is the classical barrier to capture without light. Any error in HSE06's gap passes into these energies.", "At a charge of +1 at least one starting structure didn't settle, or rearranged the whole cell, and is left out.", "At a charge of +3 it has moved so far that it is really an interstitial beside a vacancy. This Y has no valence electron left to give once the defect's charge is −1, so at +3 the further holes are on the host's atoms. Only the nearest neighbours are listed, so longer bonds may be left out.", "No functional gave this defect settled charges or levels, so there are none to compare. The defect wasn't calculated in DD-RSH-CAM.", "Across a series of dopants on Si's site in this crystal, r²SCAN, HSE06 and DD-RSH-CAM mostly agree on the trend of the levels that all three give as values. Among 9 dopants, 36 pairs of those levels have the same charges and lie at least 5% of the gap apart in some functional, and all three put 34 of these pairs in the same order. That leaves out any level that one of them doesn't settle, on which they may agree less. On whether a dopant can turn positive, negative, both or neither anywhere in the gap, they agree for 6 of the 7 whose stable charges all three give."]}, "run_times": {"this_property": ["Our DFT code, r²SCAN single point (10 atoms, 72 k-points): 4 s on 4 vCPUs (AMD EPYC).", "Our DFT code, HSE06 single point with band energies (10 atoms, 60 k-points, bands at 2 k-points): 28 s on 16 vCPUs (AMD EPYC).", "Our DFT code, r²SCAN single point with band energies (10 atoms, 180 k-points, bands at 4 k-points): 5 s on 4 vCPUs (AMD EPYC).", "Our DFT code, r²SCAN DFPT Γ-point phonons, permittivity and Born charges with their ground state (10 atoms, 72 k-points, further k-points of its own for the field's response): 14 s on 16 vCPUs (AMD EPYC).", "pydefect, finite-size charge corrections, 49 runs: 2 to 4 s each on 4 vCPUs, summing to 1.9 min.", "Its runs, timed or not, include those on the perfect crystal, and any on an element, but not those behind its hull of competing phases."]}}